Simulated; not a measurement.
{"formula": "Al2SnO(BO3)2", "space_group": "R32", "property": "lattice thermal conductivity", "of": {"temperature_K": 300}, "method": {"name": "harmonic phonons by finite displacements in r²SCAN", "program": "Our DFT code for the forces and phonopy 4.13 for the interpolation, with our own scripts for the force constants and sums", "known_error": "In our tests of r²SCAN, 11 of 136 crystals with a measured structure had an imaginary mode, and in 7 crystals whose lowest mode was at 20i to 73i cm⁻¹, VASP's lay within 9 cm⁻¹ of it."}, "notes": ["Wavevectors q are in the reciprocal axes of the conventional cell.", "The values leave out spin–orbit coupling.", "The remaining notes are on the crystal's structure and ground state.", "The gap in r²SCAN is typically 20 to 30% too narrow, by our tests."], "structure": {"cell": {"a": 4.888, "c": 24.153}, "sites": [["Al", "6c", 0, 0, 0.4305], ["Sn", "3a", 0, 0, 0], ["B", "6c", 0, 0, 0.2648], ["O", "3b", 0, 0, 0.5], ["O", "18f", 0.0306, 0.6147, 0.9335]], "relaxed_in": "r²SCAN", "starting_structure": "a calculated one from the Open Quantum Materials Database"}, "values": {"conductivity_W_per_m_K": null}, "ground_state": {"method": "r²SCAN", "program": "our DFT code", "energy_above_hull_meV_per_atom": 118, "magnetic_order": "none"}, "notes_on_the_results": {"notes": ["No conductivity was calculated, since the Boltzmann equation needs every phonon to be real.", "There are imaginary modes at 2 of the 4 wavevectors that were calculated. The lowest calculated mode is 32i cm⁻¹ at q = (0, 1/2, 1). It has 82% of its kinetic energy on Sn and 14% on O, and moves the atoms mostly along c. Sn moves furthest. So the crystal would distort at 0 K, unless zero-point motion prevents it. Heat can make such a structure stable, which harmonic phonons can't show. The interpolation between the waves goes down to 49i cm⁻¹, which may be its own error."]}, "run_times": {"this_property": ["Our DFT code, r²SCAN single point, 15 runs (12 atoms, 128 k-points): 17 to 41 s each on 4 vCPUs (Intel Xeon), summing to 8.8 min.", "Our DFT code, r²SCAN single point, 43 runs (24 atoms, 64 k-points): 8 to 31 s each on 16 vCPUs, summing to 12 min.", "Our DFT code, r²SCAN DFPT permittivity and Born charges with their ground state (12 atoms, 64 k-points, further k-points of its own for the field's response): 12 s on 16 vCPUs (Intel Xeon).", "phonopy, phonon spectrum and thermal properties from given force constants (12 atoms): 4 s on 4 vCPUs (AMD EPYC).", "phonopy, phonon density of states from given force constants (12 atoms): 2 s on 4 vCPUs (AMD EPYC).", "Together these used 4.0 vCPU-hours."]}}